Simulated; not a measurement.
{"formula": "CuAl", "space_group": "Pnma", "property": "electric field gradients and quadrupole couplings", "method": {"name": "r²SCAN", "program": "dft", "known_error": "In our tests on 74 crystals, 83 quadrupole couplings of various elements lay typically 10% from the measured ones, and within 25% four times in five, though small ones can be far off."}, "notes": ["The gradients are for atoms at rest. Vzz is the tensor's principal value of largest size. A coupling is the size of eQVzz/h, for the isotope's tabulated quadrupole moment Q (Stone, IAEA, INDC(NDS)-0833, 2021)."], "caution": "Some of these results are doubtful; see the notes after them.", "structure": {"cell": {"a": 5.146, "b": 4.07, "c": 5.08}, "sites": [["Cu", "4c", 0.0423, 0.25, 0.1472], ["Al", "4c", 0.1464, 0.25, 0.634]], "relaxed_in": "r²SCAN", "starting_structure": "a calculated one from the Alexandria database"}, "values": {"sites": {"Cu": {"Vzz_1e21_V_per_m2": 2.02, "asymmetry": 0.66, "Vzz_axis": "at 42° to its shortest bond (to Al)", "isotope": "63Cu", "quadrupole_coupling_size_MHz": 10.7, "highest_NQR_line_MHz": 5.73}, "Al": {"Vzz_1e21_V_per_m2": 1.44, "asymmetry": 0.28, "isotope": "27Al", "quadrupole_coupling_size_MHz": 5.1, "highest_NQR_line_MHz": 1.51}}}, "ground_state": {"method": "r²SCAN", "program": "dft", "energy_above_hull_meV_per_atom": 31, "magnetic_order": "none"}, "notes_on_the_results": {"notes": ["By Löwdin's projections, Cu's d orbitals hold 9.71 electrons, and dxy + dx²−y² − (dxz + dyz)/2 − dz² is −0.02, with z along the axis of Vzz. These counts move charge from anions to cations, so they compare only between sites with like neighbours, and to about 0.03 electron. A positive imbalance makes Vzz more positive, but uneven p orbitals, which aren't counted, often outweigh it.", "At Al, a coarser mesh of k-points may change the gradient by up to a quarter, or by 0.04 × 10²¹ V/m² where it is small.", "The remaining notes are on the crystal's structure and ground state.", "The crystal lies 31 meV per atom above another structure of this formula, a measured one (COD 9017528) in space group C2/m."]}, "run_times": {"this_property": ["r²SCAN single point with electric field gradients, 2 runs (8 atoms): 8 s (1,782 k-points) and 17 s (3,696 k-points) on 16 vCPUs (AMD EPYC).", "r²SCAN single point (8 atoms, 784 k-points): 16 s on 4 vCPUs (AMD EPYC).", "Together these used 7.7 vCPU-minutes."]}}